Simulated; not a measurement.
{"formula": "(H3O)LiSO4", "space_group": "Pna2_1", "property": "point defect", "of": {"defect": "H vacancy", "site": ["H", "4a", 0.01, 0.1793, 0.4846]}, "method": {"name": "HSE06 supercell at one k-point, with the atoms held where r²SCAN left them after a search in PBEsol, and corrected for its size", "program": "VASP 6.6.1, with our DFT code for the band gap and the permittivities, and pydefect 0.10.1 for the correction", "known_error": "This sort of defect wasn't checked systematically, but donors' levels deeper than 0.1 eV were 0.3 eV from measured ones on average, and anion vacancies' 0.5 eV; it binds localised holes less deeply than our study in r²SCAN, by up to 2 eV in the widest gaps."}, "notes": ["Only the nearest neighbours are listed, so longer bonds may be left out.", "The remaining notes are on the crystal's structure and ground state.", "The gap in r²SCAN is typically 20 to 30% too narrow, by our tests."], "caution": "Some of these results are doubtful; see the notes after them.", "structure": {"cell": {"a": 8.425, "b": 8.345, "c": 5.622}, "sites": [["Li", "4a", 0.1989, 0.0825, 0], ["H", "4a", 0.01, 0.1793, 0.4846], ["H", "4a", 0.0926, 0.6471, 0.923], ["H", "4a", 0.1003, 0.3388, 0.3594], ["S", "4a", 0.1891, 0.9361, 0.5024], ["O", "4a", 0.0133, 0.2995, 0.4678], ["O", "4a", 0.0221, 0.9887, 0.5301], ["O", "4a", 0.1984, 0.7753, 0.4032], ["O", "4a", 0.2319, 0.554, 0.8396], ["O", "4a", 0.2322, 0.4427, 0.2392]], "relaxed_in": "r²SCAN", "starting_structure": "a calculated one from the Materials Cloud three-dimensional crystals database, as copied in the data set Massive Atomic Diversity"}, "values": {"host_band_gap_eV": 7.69, "stable_charges": [0, -1], "further_charges_may_be_stable": true, "transition_levels": [{"charges": "0/-1", "above_valence_band_eV": 0.7, "below_conduction_band_eV": 6.99}]}, "ground_state": {"method": "r²SCAN", "program": "our DFT code", "energy_above_hull_meV_per_atom": 10, "magnetic_order": "none"}, "notes_on_the_results": {"notes": ["Charges from +1 to −1 were calculated, in a supercell of 80 atoms whose images lie 10.1 Å apart. There, at one mean-value k-point, away from Γ, VASP relaxed eight defect structures with PBEsol, and then, with r²SCAN, the best at each charge that the defect held. A relaxation stops, often at its first step in the second functional, once it is predicted to gain under 4 meV more in the first or 8 meV in the second, and that gain is counted. One that runs out of steps may have up to 50 meV left. The size correction (after Kumagai and Oba) uses a static permittivity of 5.0 to 6.6 by axis. Of three sites it is on the one that is lowest at a charge of −1, by 0.29 and 0.31 eV in PBEsol. Its other charges were started only there, and on another site its levels may differ.", "VASP then ran HSE06 on two of the defect's structures and on the perfect cell, with the atoms held. Those are the states that were stable in r²SCAN or might become so, and the hybrid hasn't tested any other charge. The valence-band top is the perfect cell's highest level, moved by r²SCAN's step from its k-point to the true top, and the gap of 7.7 eV is HSE06's by our DFT code.", "As the Fermi level rises through the gap, the defect's charge goes from 0 to −1. (0/−1) lies 0.70 eV above the valence-band top and 6.99 eV below the conduction-band bottom. No positive state was found to be stable in the gap (but no starting structure put a second hole into the first one's distortion).", "Counting from the valence-band top, the study from r²SCAN's energies, in the same gap, has (0/−1) at 2.40 eV. That study's energy at a charge of 0 isn't plain r²SCAN's, whose self-interaction tends to spread a carrier. The trapped hole's energy is taken from its orbital, as calculated in the same structure without that carrier.", "At a charge of −1, one Li atom nearby moves 1.2 Å towards the site, and then has 4 O at 1.93 to 1.97 Å. At a charge of 0, with one unpaired electron and 91% of the atoms' spin on one O, its nearest O (at first 1.01 Å away) moves about 0.1 Å outwards.", "At a charge of 0, HSE06 leaves a force of 0.9 eV/Å, net of any in the perfect cell, on an atom, so that state might gain up to some tenths of an eV by relaxing. With self-interaction taken out, the study in r²SCAN traps a hole 2.40 eV from the valence-band top, at a charge of 0. Methods can differ by half an eV or more on such a carrier, even on one structure.", "HSE06 often makes so wide a gap too narrow, by a few tenths of an eV or, in the widest, by over 2 eV, so levels may lie further from one edge or both than is given, and one just inside the true gap may be missed."]}, "run_times": {"this_property": ["Our DFT code, r²SCAN single point, 2 runs (40 atoms): 11 s (24 k-points) and 45 s (120 k-points) on 4 vCPUs (Intel Xeon 6975P-C).", "Our DFT code, HSE06 single point (40 atoms, 16 k-points): 60 s on 16 vCPUs (AMD EPYC).", "Our DFT code, r²SCAN single point with band energies (40 atoms, 54 k-points, bands at 4 k-points): 14 s on 16 vCPUs (AMD EPYC).", "Our DFT code, r²SCAN DFPT Γ-point phonons, permittivity and Born charges with their ground state (40 atoms, 24 k-points, further k-points of its own for the field's response): 3.0 min on 4 vCPUs (AMD EPYC 9R45).", "pydefect, finite-size charge corrections, 12 runs: 2 to 3 s each on 4 vCPUs, summing to 26 s.", "Its runs, timed or not, include those on the perfect crystal, and the semilocal search for the defect's structures."]}}